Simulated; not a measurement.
{"formula": "CeMoO4Cl", "space_group": "Pc", "property": "a calculation that gave no result", "of": "each d shell's own U and V, and the gap and moments with them", "method": {"name": "linear response for U and V in r²SCAN, starting from the crystal as relaxed in r²SCAN+U (U = 1 eV on Ce and 2.7 eV on Mo)", "program": "dft", "settings": {"element": "Mo"}, "in_general": "U, the repulsion within a d shell, and V, that with the ligands' p shells, come from their occupations' response to shifted levels, self-consistently in r²SCAN, on the ground state's structure and magnetic order. A U belongs to its functional and orbitals, here the 2+ ions'. Gaps missed measured ones by 0.4 eV on average in chlorides, bromides and chalcogenides, and 1 in oxides. MnF₂'s is over 3 eV too narrow. The DFT code calculates the states, their responses and each U and V. Our own scripts take means, gaps and orbitals' shares from its outputs, and the middle of any V that it gives only as a range."}, "notes": ["Its times may leave out other runs that it had begun."], "structure": {"cell": {"a": 9.585, "b": 5.846, "c": 7.906, "beta": 90.02}, "sites": [["Ce", "2a", 0, 0.053, 0], ["Ce", "2a", 0.419, 0.4463, 0.2489], ["Mo", "2a", 0.5666, 0.0019, 0.0325], ["Mo", "2a", 0.8526, 0.494, 0.7816], ["O", "2a", 0.4745, 0.2686, 0.5256], ["O", "2a", 0.4811, 0.2619, 0.9672], ["O", "2a", 0.5534, 0.0662, 0.2518], ["O", "2a", 0.6733, 0.5079, 0.2438], ["O", "2a", 0.7459, 0.016, 0.4973], ["O", "2a", 0.8649, 0.4318, 0.0013], ["O", "2a", 0.9391, 0.2311, 0.2757], ["O", "2a", 0.9441, 0.2388, 0.7177], ["Cl", "2a", 0.1876, 0.4852, 0.9961], ["Cl", "2a", 0.2316, 0.0113, 0.2487]], "relaxed_in": "r²SCAN+U (U = 1 eV on Ce and 2.7 eV on Mo)", "starting_structure": "a measured one from the Crystallography Open Database"}, "notes_on_the_results": {"notes": ["The linear response did not settle on one U and V."]}, "run_times": {"this_calculation": ["r²SCAN+U+V self-consistent Hubbard parameters by finite-difference linear response in the cell and a supercell, with ground states and bands, with its SCF unconverged (224 atoms, 1 k-point, spin-polarised): 15 min on 60 vCPUs (Intel Xeon)."]}}